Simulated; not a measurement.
{"property": "capture of carriers at a defect's level", "host": "wurtzite GaN", "formula": "GaN", "space_group": "P6_3mc", "defect": "Cd on a site of Ga next to a vacancy of Ga", "symbol": "Cd_Ga–v_Ga", "level": "(-1/-2)", "series": ["Capture at the levels of Cd_Ga–v_Ga in wurtzite GaN", "Capture at the (-1/-2) level of Cd_Ga in wurtzite GaN, alone and with a neighbouring defect", "Capture at the (-1/-2) level of v_Ga in wurtzite GaN, alone and with a neighbouring defect"], "method": "Every value is calculated by DFT, and not measured, in our plane-wave PAW DFT code. Each is under its method's name: the screened hybrid HSE06; DD-r²SCAN, which is r²SCAN with a share of 1/ε∞ = 0.184 of unscreened exact exchange; the middle-range hybrid HISS; or plain r²SCAN, whose gap is too narrow. The cell has 156 sites, on r²SCAN's lattice, with one mean-value k-point and smooth cutoffs centred on 480 eV (HSE06 and HISS) and 510 eV (DD-r²SCAN and r²SCAN). Each charge's start came from a search of many sites, shapes and spins in r²SCAN and HSE06, on an earlier build. HSE06 relaxed those starts. To find two states that a downhill path joins, one charge's structure is then given the other charge and relaxed. Each method relaxed both states at those spins, and followed each along the line through the minima, with closed shells kept unpolarised. Lower electronic states were searched for at both minima's structures, and not at the other points. The points take a looser SCF tolerance than the default, which moved a test's energy by under 0.2 meV. Where the carrier leaves its orbital on the defect, the difference of the two curves is extended as a straight line. Levels have Kumagai and Oba's correction (Phys. Rev. B 89, 195205), and count from that method's own band edges. The ions beyond the cell are added, as a second vibration that a point charge displaces, to the relaxation energies, Huang–Rhys factors, light, barriers and cross-sections. Cross-sections follow Alkauskas, Yan and Van de Walle (Phys. Rev. B 90, 075202), on each method's anharmonic curves. All take HSE06's electron–phonon coupling with the bands within 26 meV of the edge, uncorrected for the cell's charge, and a point charge's Sommerfeld factor at HSE06's harmonic mean mass. That analysis is by our own code. There is no spin–orbit coupling, dispersion term, vibrational entropy or narrowing of the gap by vibrations.", "lab_check": {"result": "This kind missed most of the marks that were set before it was compared with measurements. Only its levels passed. The figures are HSE06's, mostly for Si, Ge and GaN, and no gate oxide or silicon nitride was checked.", "levels": "Passed in HSE06 and DD-r²SCAN, and missed in the other two. 55 of 57 were found, and missed by 0.13 eV on average (10% of the gap), and by up to 0.67. DD-r²SCAN's missed by 0.13, HISS's by 0.18 and r²SCAN's by 0.28. Differences within a host missed by 0.14 eV, which is 90% of their mean size, though those over 0.2 eV had the right sign in 93% of pairs. The only three in oxides (Ga₂O₃ and ZnO) were all about 0.4 eV too shallow (34 to 71% of their depth). HSE06's gaps of GaN and AlN are 8% too narrow, and the other hybrids' 5 to 16% too wide. Oxides' gaps may be further off.", "relaxation_energies": "Missed. 20 were too large by 0.17 eV on average (53% of the measured mean), as an offset and not a factor, and the other hybrids' were larger still. In GaN about 0.07 eV of that comes from how the measured ones are defined. Changes within a host were good to 28%, and those over 0.1 eV had the right sign in 96% of pairs. Ten phonon energies were 37% too low, largely as they leave out the ions beyond the cell.", "light": "Missed. All 16 energies were too low, by 0.45 eV on average (17%; DD-r²SCAN's missed by 12% and HISS's by 11%) and by up to 1.3 in ZnO, though changes over 0.2 eV within a host all had the right sign. Ten widths in GaN were within 11% on average, but their order was unreliable.", "cross_sections": "Missed badly. 30 of 44 got a value. The 16 that release under three times their relaxation energy were off by a median factor of 10, and by up to 10⁵. The other 14 were off by a median factor of about 6,000, and by up to 10¹⁰ or more, nearly all too low, as were all 7 at attractive centres.", "barriers": "Missed. The cross-sections' own had a value for only 11, which missed by 0.02 eV on average, or as much as their size. Of the 16 classical barriers on the curves, 8 were under 0.1 eV, and the rest were 0.12 to 2.3 eV. So a high barrier or a small cross-section here doesn't show that the real capture is slow."}, "known_error": "A random sample, of 69 levels of 25 defects, was repeated in HSE06 in a cell about twice as large, at one k-point. In gaps over 2 eV the levels moved by 0.3% of the gap on average, the relaxation energies by 1.5% of their mean and the barriers by 5% of theirs. In narrower gaps those were 1.3%, 7% and 27%, the last mostly in a few cases. Cross-sections typically moved under twofold, but at worst by over 10⁵ (in Ge). By the later, fuller set of those repeats, about one in nine distances between the minima, and one in seven Huang–Rhys factors, moved by 10% or more. Searching 26 crossings in all coordinates changed their barriers by about 20% of their mean, and lowered 5 by over 0.1 eV. In a small cell, VASP's HSE06 repeated 172 sums of the two relaxation energies to 0.3% of their mean in the wider gaps, and to 0.5% in the narrower. In one more it ended in another electronic state, and was 55% higher. A barrier that rests on an extended curve is rough. Searching 61 defects again, with three times the random moves, found a lower state at 7 of their 183 stable charges (4%).", "definitions": "Q is the mass-weighted distance along the straight line from the higher charge's minimum (x = 0) to the lower's (x = 1). A charge's relaxation energy is its energy at the other's structure above its own minimum. Its phonon energy is from the cell's curvature along Q about that minimum, and its Huang–Rhys factor counts the phonons in its relaxation. A barrier on the curves is the least classical energy at which the two states meet, with the carrier at its band's edge. Tunnelling or a crossing off the line can make a real activation energy far lower, and a repulsive centre's field adds to it. Marcus's is (released − λ)²/4λ, for the mean relaxation energy λ, where the two are within twofold. A capture is inverted if it releases more than the final charge's relaxation energy. Light's energies are vertical ones, between the level and that band's edge. They're given where they lie in the gap and both charges keep the carrier on the defect, and don't show that it glows. A width is at half height, for a Gaussian. It takes one vibration along the line for all those in the cell, and so is narrower than they would give wherever soft and stiff ones both take part. A cross-section is for direct capture by many phonons alone, into one final structure, and is the coefficient over √(3kT/m), with the density-of-states mass. It leaves out capture through excited or hydrogen-like states, other vibrations, Auger capture and light, so a real one can be far larger. The carrier is taken to be in its band, though many oxides trap holes by themselves. A host's atom between the sites, with an empty site beside it, has sometimes just swung aside by about 1 Å, with its bonds whole. A small v is a vacancy.", "notes_with_values_in_HSE06_unless_they_name_another_method": ["Some of these results are doubtful; see the notes after them."], "band_gap_eV": {"HSE06": 3.21, "DD-r²SCAN": 3.69, "HISS": 4.06, "r²SCAN": 2.36}, "level_above_valence_band_eV": {"HSE06": 1.72, "DD-r²SCAN": 2.0, "HISS": 2.15, "r²SCAN": 1.25}, "distance_between_the_minima_u½Å": {"HSE06": 1.7, "DD-r²SCAN": 1.75, "HISS": 1.82, "r²SCAN": 1.35}, "longest_move_of_an_atom_Å": {"HSE06": 0.12, "DD-r²SCAN": 0.12, "HISS": 0.11, "r²SCAN": 0.08}, "part_of_each_relaxation_energy_from_ions_beyond_the_cell_eV": 0.14, "states": [{"charge": -1, "net_spin_μB": 3, "structure_in_HSE06": "One Cd lies on a 4-fold site of Ga, with 4 N at 2.12 to 2.19 Å. A 4-fold site of Ga is empty, 3.10 Å from the Cd.", "relaxation_energy_eV": {"HSE06": 0.49, "DD-r²SCAN": 0.56, "HISS": 0.69, "r²SCAN": 0.36}, "phonon_energy_meV": {"HSE06": 34, "DD-r²SCAN": 35, "HISS": 37, "r²SCAN": 31}, "Huang_Rhys_factor": {"HSE06": 12.0, "DD-r²SCAN": 13.0, "HISS": 16.0, "r²SCAN": 8.4}}, {"charge": -2, "net_spin_μB": 2, "structure_in_HSE06": "One Cd lies on a 4-fold site of Ga, with 4 N at 2.12 to 2.21 Å. A 4-fold site of Ga is empty, 3.09 Å from the Cd.", "relaxation_energy_eV": {"HSE06": 0.54, "DD-r²SCAN": 0.62, "HISS": 0.73, "r²SCAN": 0.35}, "phonon_energy_meV": {"HSE06": 37, "DD-r²SCAN": 37, "HISS": 39, "r²SCAN": 34}, "Huang_Rhys_factor": {"HSE06": 12.0, "DD-r²SCAN": 14.0, "HISS": 16.0, "r²SCAN": 7.6}}], "electron_capture": {"reaction": "Cd_Ga–v_Ga(-1) + e⁻ → Cd_Ga–v_Ga(-2)", "centre": "repulsive", "energy_released_eV": {"HSE06": 1.5, "DD-r²SCAN": 1.69, "HISS": 1.91, "r²SCAN": 1.11}, "barrier_rests_on_an_extended_curve_in": "HSE06, DD-r²SCAN and HISS", "barrier_on_the_curves_eV": {"HSE06": "0.4 to 0.8, by where the extension begins"}, "Marcus's_barrier_eV": {"HSE06": 0.47, "DD-r²SCAN": 0.52, "HISS": 0.51, "r²SCAN": 0.4}, "emitted_light_eV": {"HSE06": 0.96, "DD-r²SCAN": 1.07, "HISS": 1.19, "r²SCAN": 0.76}, "its_width_at_0_K_eV": {"DD-r²SCAN": 0.38, "HISS": 0.44, "r²SCAN": 0.31}, "absorbed_light_that_frees_the_carrier_eV": {"HSE06": 1.99, "DD-r²SCAN": 2.25, "HISS": 2.6, "r²SCAN": 1.47}, "direct_multiphonon_cross_section_at_300_K_cm²": {"DD-r²SCAN": 1.6e-24, "HISS": 2e-24, "r²SCAN": 7.6e-24}, "its_range_among_the_hybrids_in_decades": 0.1, "in_HSE06": {"coupling_eV_per_u½Å": 0.0006, "coupling_taken_at": "Cd_Ga–v_Ga(-2)", "Sommerfeld_factor_at_300_K": 0.034}}, "hole_capture": {"reaction": "Cd_Ga–v_Ga(-2) + h⁺ → Cd_Ga–v_Ga(-1)", "centre": "attractive", "energy_released_eV": {"HSE06": 1.72, "DD-r²SCAN": 2.0, "HISS": 2.15, "r²SCAN": 1.25}, "barrier_rests_on_an_extended_curve_in": "HSE06, DD-r²SCAN, HISS and r²SCAN", "barrier_on_the_curves_eV": {"HSE06": "1.1 to 1.7, by where the extension begins"}, "Marcus's_barrier_eV": {"HSE06": 0.7, "DD-r²SCAN": 0.85, "HISS": 0.73, "r²SCAN": 0.57}, "emitted_light_eV": {"HSE06": 1.22, "DD-r²SCAN": 1.44, "HISS": 1.46, "r²SCAN": 0.9}, "its_width_at_0_K_eV": {"HSE06": 0.34, "DD-r²SCAN": 0.35, "HISS": 0.42, "r²SCAN": 0.33}, "absorbed_light_that_frees_the_carrier_eV": {"HSE06": 2.25, "DD-r²SCAN": 2.62, "HISS": 2.87, "r²SCAN": 1.6}, "doubts_on_the_cross_section": "An attractive centre often captures much faster through its hydrogen-like states.", "direct_multiphonon_cross_section_at_300_K_cm²": {"DD-r²SCAN": 4.3e-22, "HISS": 1.9e-20, "r²SCAN": 4.5e-18}, "its_range_among_the_hybrids_in_decades": 1.6, "in_HSE06": {"coupling_eV_per_u½Å": 0.068, "coupling_taken_at": "Cd_Ga–v_Ga(-2)", "Sommerfeld_factor_at_300_K": 23.0}}, "agreement_between_methods": {"the_level_lies": {"in the gap's upper half": "HSE06, DD-r²SCAN, HISS and r²SCAN"}, "the_lower_barrier_on_the_curves_is": {"the electron's": "DD-r²SCAN, HISS and r²SCAN"}, "the_electron's_capture_is": {"inverted": "HSE06, DD-r²SCAN, HISS and r²SCAN"}, "the_hole's_capture_is": {"inverted": "HSE06, DD-r²SCAN, HISS and r²SCAN"}, "range_of_λ_among_the_hybrids_as_percent_of_its_mean": 32}, "atoms_in_HSE06": {"orbital_that_takes_the_carrier": "By Löwdin's projections at x = 0.5 and one k-point, which can make like atoms differ, it has 58% on N6 (mostly p) and 16% on N1 (mostly p), and 4% on the half of the atoms that is furthest from the defect.", "bonds_and_near_distances_that_change_most_Å_from_-1_to_-2": ["N7–N6 3.619 → 3.530", "Ga1–N6 1.939 → 1.861", "N2–N1 3.205 → 3.275", "Ga3–N6 1.922 → 1.854", "N6–Ga2 1.924 → 1.857", "N2–N6 3.591 → 3.531", "N9–Ga2 1.956 → 1.991", "N10–Ga3 1.953 → 1.987", "Ga2–N8 1.934 → 1.968"], "shortest_distances_between_a_vacancy's_neighbours_Å": ["N–N 3.20 → 3.28 (3.18 in the perfect crystal)", "N–N 3.46 → 3.43 (3.18 in the perfect crystal)", "N–N 3.46 → 3.51 (3.18 in the perfect crystal)", "N–N 3.59 → 3.53 (3.18 in the perfect crystal)", "N–N 3.62 → 3.53 (3.18 in the perfect crystal)", "N–N 3.60 → 3.64 (3.18 in the perfect crystal)"], "columns": "atom | place at x = 0, in Å from the defect's middle | move to x = 1, in Å | moments at x = 0 and 1, in μB | Bader charges likewise", "nearest_atoms": ["Cd1 | -0.76 0.44 -1.28 | 0.02 -0.02 0.00 | 0.04 0.03 | 1.03 1.03", "N1 | 0.75 -0.43 3.30 | 0.00 0.02 0.05 | 0.19 0.07 | -1.58 -1.64", "N2 | -1.01 0.58 0.83 | -0.03 0.03 -0.01 | 0.73 0.74 | -1.21 -1.19", "N3 | 0.97 -0.56 -2.04 | 0.01 -0.02 -0.01 | 0.01 0.01 | -1.64 -1.64", "N4 | -0.82 2.51 -2.01 | 0.00 -0.01 0.00 | 0.01 0.01 | -1.66 -1.66", "N5 | -2.58 -0.54 -2.02 | 0.00 0.00 0.00 | 0.01 0.01 | -1.66 -1.66", "N6 | 0.76 -2.53 0.55 | 0.01 0.12 0.02 | 0.73 0.03 | -1.24 -1.66", "N7 | 2.58 0.60 0.55 | 0.01 0.01 -0.01 | 0.73 0.74 | -1.24 -1.23", "Ga1 | 0.80 -2.31 -1.38 | 0.00 -0.01 0.09 | 0.03 0.00 | 1.70 1.69", "Ga2 | -0.88 -3.20 1.30 | 0.09 0.04 -0.04 | 0.02 0.00 | 1.70 1.69", "Ga3 | 2.40 -3.21 1.30 | -0.08 0.04 -0.04 | 0.03 0.00 | 1.69 1.68", "N8 | -0.84 -3.19 3.23 | 0.00 0.00 -0.01 | 0.00 0.00 | -1.69 -1.69", "N9 | -0.84 -5.04 0.64 | -0.01 -0.01 0.00 | 0.03 0.00 | -1.68 -1.69", "N10 | 2.37 -5.05 0.64 | 0.01 -0.01 0.01 | 0.03 0.00 | -1.68 -1.70"]}, "curves_in_HSE06": {"columns": "x | Q in u½Å | the cell's energy in eV above its own minimum, of Cd_Ga–v_Ga(-1) | of Cd_Ga–v_Ga(-2). Brackets mark a point that the curve leaves out, as one charge's electrons are changing their state there or before it, and a dash one that wasn't obtained.", "points": ["-2.56 | -4.35 | 2.587 | –", "-1.86 | -3.17 | 1.392 | –", "-1.21 | -2.07 | 0.598 | (1.153)", "-0.60 | -1.02 | 0.146 | (0.652)", "0.00 | 0.00 | 0.000 | (0.393)", "0.25 | 0.43 | 0.025 | 0.244", "0.50 | 0.85 | 0.096 | 0.113", "0.75 | 1.28 | 0.209 | 0.029", "1.00 | 1.70 | 0.351 | 0.000", "1.55 | 2.65 | 0.747 | 0.147", "2.11 | 3.60 | (1.338) | 0.606", "2.68 | 4.56 | (2.226) | 1.403", "3.28 | 5.58 | – | 2.601"]}, "host_crystal": {"primitive_cell_Å": ["3.1839 0.0000 0.0000", "-1.5920 2.7574 0.0000", "0.0000 0.0000 5.1846"], "supercell_matrix": [[3, -1, 1], [-2, -3, 2], [1, -2, -2]], "nearest_image_Å": 12.6, "means_over_directions_in_r²SCAN": {"optical_permittivity": 5.43, "static_permittivity": 9.95, "mean_longitudinal_optical_phonon_meV": 91}, "masses_of_one_band_and_valley_in_HSE06": {"electron": {"density_of_states": 0.2, "harmonic_mean": 0.2}, "hole": {"density_of_states": 1.4, "harmonic_mean": 0.51}}}, "notes_on_the_results": {"notes_with_values_in_HSE06_unless_they_name_another_method": ["In the search for starts Cd_Ga–v_Ga(-1) had another spin within 0.1 eV, so its spin is undecided.", "In the search for starts this pair at -2 lay above its separated parts at every Fermi level, so there it isn't bound, and would last only while they can't move.", "In HSE06 the range of the electron's barrier includes an extension from a point at which two orbitals seem to mix, which tends to be too high.", "In HSE06 the carrier changes its orbital on the defect between the minima. The curves keep to one orbital, so barriers beyond that change are less sure.", "In r²SCAN the carrier moves to other atoms on the way to the conduction band, and the curves follow it. Its first orbital might give a lower barrier."]}, "run_times": ["HSE06 relaxation and search for lower electronic states in our DFT code, 3 runs (155 atoms): 24 to 37 s each on one H100.", "HSE06 in our DFT code: both charges' relaxations, the points of both curves, and the searches for lower electronic states (155 atoms): 232 s on one H100.", "HSE06 relaxation of the perfect supercell, and band edges in the primitive cell, in our DFT code (156 atoms): 19 s on one H200.", "HSE06 electron–phonon couplings with the band edges in our DFT code (155 atoms): 161 s on one H100.", "DD-r²SCAN in our DFT code: both charges' relaxations, the points of both curves, and the searches for lower electronic states (155 atoms): 279 s on one H100.", "DD-r²SCAN relaxation of the perfect supercell, and band edges in the primitive cell, in our DFT code (156 atoms): 17 s on one H200.", "HISS in our DFT code: both charges' relaxations, the points of both curves, and the searches for lower electronic states (155 atoms): 241 s on one H100.", "HISS relaxation of the perfect supercell, and band edges in the primitive cell, in our DFT code (156 atoms): 28 s on one H200.", "r²SCAN in our DFT code: both charges' relaxations, the points of both curves, and the searches for lower electronic states (155 atoms): 1,216 s on 32 vCPUs (AMD EPYC 9755).", "r²SCAN relaxation of the perfect supercell, and band edges in the primitive cell, in our DFT code (156 atoms): 12 s on one H200."]}